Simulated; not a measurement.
{"film": "amorphous Ga–Zn oxide (Ga:Zn = 1:5)", "defect": "one added H", "method": "Plane-wave PAW DFT in VASP 6.6.1, with the potentials In_d, Ga_d_GW, Zn, O and H, at 450 eV, in a periodic amorphous cell of about 72 metal atoms, made self-consistent at the one k-point (¼, ¼, ¼). Each run begins with a rough one in PBEsol, which in a charged cell gives a BRMIX warning, as it starts from neutral atoms. Every run is a single point at a structure that r²SCAN relaxed in our DFT code, in a cell that a learned potential had quenched. A defect's structure is a minimum from a search about one site. It needn't be the lowest there, nor its charge the stable one. The cell has one defect for about 100 O, and a uniform background cancels any charge. Its O are matched to the perfect film's by the least movement, which also names any vacant site, and a distance from the defect is from the nearest of that site and its H. r²SCAN and LAK are meta-GGAs, and HSE06 is a screened hybrid. A shift is a core electron's binding energy, as XPS sees it, less its element's mean in the perfect cell. An initial-state shift has no hole, and is that of the depth of r²SCAN's 1s level, for the metals too. A shift with the hole comes from the cost in total energy of taking an electron from one atom's O 1s, In 3d, Ga 2p or Zn 2p shell and out of the cell, while the valence electrons relax, without spin, and the atoms and the other core electrons are held. That cost less the 1s level's depth is set against its mean over eight O, or two atoms of that metal, drawn at random from the perfect cell, and the difference is added to the initial-state shift. A defect's cell is aligned with the perfect one on the levels of the half of the atoms that lie furthest from the defect. The atoms described are any hydroxyl's O, the nearest metal to any H on metal and, where electrons are trapped, the nearby metal or pair of metals whose spheres gain most s electrons in r²SCAN. Beside an H, those must also match the metals that hold the electrons in our DFT code. If that leaves no O or no metal, the most changed one is added, which is that within 4 Å whose 1s level the defect moves most, up or down. In, Ga and Zn count as bonded to O within 2.65, 2.35 and 2.5 Å, and to H within 2.45, 2.2 and 2.25, and H to O within 1.3.", "film's_making": "The film is modelled by 7 cubic, periodic and stoichiometric cells of 150 atoms, with no surface and no hydrogen of their own. A learned potential cooled each from a melt, at 30 K/ps from 1,900 to 700 K, at no pressure. Most compositions were cooled more slowly, but those like this one then tend to crystallise. 1 more of this film's cells was dropped for beginning to crystallise. r²SCAN relaxed the cells to zero pressure, though a cube keeps a shear stress of about 1 GPa, and aged them: it put a vacancy (neutral, and +2) or a proton at each O, or a hydride beside each metal atom, relaxed, undid that and relaxed again, and kept any form that was over 0.04 eV lower with no O–O or metal–metal bond. A wider search can still find lower ones. A sputtered or ALD film isn't made so, and its structure may differ.", "known_errors": "An initial-state shift can have the wrong sign beside a defect: in our first 450 or so defects, r²SCAN's hole added 0.4 to 1.0 eV at a hydroxyl, and took 0.3 to 1.0 eV from a metal with trapped electrons, 0.2 ± 0.1 from a hydride's metal and 0.1 ± 0.2 from an O beside a vacancy. Beside a charged defect that was alone, with no free carriers, the shifts would be roughly 0.2 eV higher for each positive charge and lower for each negative one, which can be 100% of them, and that isn't added. The few drawn atoms leave the zero of the shifts with a hole unsure by about 0.04 eV, or 8% of a shift of 0.5 eV. In five defects' cells, a cutoff of 600 eV or four k-points moved r²SCAN's shifts by at most 0.01 eV, or 2% of their mean size. Between gases, such shifts were within about 5% of those of PySCF with all electrons, though each metal had only two or three gases. No larger cell was tried, and no second code has repeated a film.", "lab_check": "Against hydroxyls' measured O 1s shifts in eight crystalline hydroxides and oxyhydroxides, r²SCAN's were 14% (0.16 eV) off on average, mostly too small, which passes our bar of 25%. LAK's and HSE06's were 12% off. In amorphous InGaZnO₄, ZnGa₂O₄ and ZnAl₂O₄, seven separations of O 1s from a metal's line, less the same in that metal's own oxide, were 92% (0.23 eV) off in r²SCAN, which misses that bar, though the sources themselves scatter by 0.1 to 0.3 eV. The shifts of metal–metal bonds in GaSe and InSe had the right sign and were 33% too small, but are too few for a test. No shift at a vacancy or a hydride was checked.", "series": "XPS shifts: added H atoms in amorphous Ga–Zn oxide (Ga:Zn = 1:5)", "cell": {"name": "cell 2, site 142", "atoms_with_no_defect": "Ga12 Zn60 O78", "side_Å": 12.43, "film's_density_g/cm³": 5.27}, "charge": "−1", "hydrogen_is": "a hydroxyl", "atoms_within_4_Å_of_the_defect_or_described_below,_by_their_numbers_in_this_cell,_xyz_in_Å": "H 150: 0.00 0.00 0.00; O 95: 0.46 -0.22 0.84; O 134: -0.36 0.39 -1.91; Zn 70: -2.19 0.42 -0.67; Zn 60: -1.72 -1.02 1.32; Ga 5: 1.34 1.33 1.58; Zn 38: 2.39 -0.79 0.17; Zn 47: 1.29 1.54 -1.63; O 86: 1.25 2.50 0.12; Zn 29: -0.34 -1.31 -2.82; O 138: 2.83 0.33 -1.41; O 139: -1.85 2.41 -1.04; O 142: -0.43 -2.79 -1.59; O 143: 2.94 0.46 1.55; Zn 21: -2.19 -2.46 -0.68; Zn 67: -0.50 3.49 -0.01; Zn 36: 1.02 -3.48 -0.49; O 78: 2.58 -2.63 0.24; O 125: -1.74 -3.06 1.15; Zn 59: -1.11 1.88 -2.99; O 77: 0.68 2.14 3.08; O 137: -1.89 -1.16 3.22", "about_this_form": ["In r²SCAN this form's highest filled level lies over the conduction edge or within 0.3 eV of it, so in a larger cell the band may take its electrons.", "Its H is bonded as at charge +1, and metals nearby trap the two further electrons. Except in Ga-rich films with no In, such forms nearly always lie over their site's form at +1 in HSE06, even with the Fermi level at the conduction edge.", "The film doesn't go back once this defect is undone, so its changes include a lasting rearrangement."], "atoms": [{"line": "O 1s of atom 95", "is": "a hydroxyl's O", "neighbours_(and_how_many_O_each_metal_has)": "Ga at 1.93 Å (4 O), Zn at 2.12 Å (4 O), Zn at 2.37 Å (3 O); H at 0.979 Å", "from_the_defect_Å": 0.98, "in_the_perfect_film": "Ga at 1.83 Å (4 O), Zn at 1.93 Å (4 O), Zn at 1.98 Å (4 O)", "moved_from_there_Å": 0.9, "initial-state_shift_in_r²SCAN_eV": 0.87, "of_which_the_change_from_the_perfect_film_eV": 1.07, "shift_with_the_hole_eV": {"r²SCAN": 1.36, "LAK": 1.49, "HSE06": 1.37}}, {"line": "Zn 2p of atom 70", "is": "a metal with a share of the trapped electrons", "neighbours": "O at 2.05, 2.07 and 2.21 Å; nearest metal Zn at 2.50 Å", "from_the_defect_Å": 2.33, "in_the_perfect_film": "O at 1.96, 1.98, 1.98 and 2.00 Å; nearest metal Zn at 2.73 Å", "moved_from_there_Å": 0.63, "s_electrons_gained_in_r²SCAN": 0.1, "initial-state_shift_in_r²SCAN_eV": 0.64, "of_which_the_change_from_the_perfect_film_eV": 0.67, "shift_with_the_hole_eV": {"r²SCAN": -0.07, "LAK": -0.08, "HSE06": -0.19}}, {"line": "Zn 2p of atom 60", "is": "a metal with a share of the trapped electrons", "neighbours": "O at 1.91, 2.05 and 2.37 Å; nearest metal Zn at 2.50 Å", "from_the_defect_Å": 2.4, "in_the_perfect_film": "O at 1.88, 1.93, 2.02 and 2.08 Å; nearest metal Zn at 2.73 Å", "moved_from_there_Å": 0.27, "s_electrons_gained_in_r²SCAN": 0.09, "initial-state_shift_in_r²SCAN_eV": 0.55, "of_which_the_change_from_the_perfect_film_eV": 0.64, "shift_with_the_hole_eV": {"r²SCAN": -0.16, "LAK": -0.2, "HSE06": -0.29}}], "other_atoms_within_4_Å": {"columns": "the atom (and its neighbours), its distance from the defect in Å, its initial-state shift in r²SCAN, and the change in that from the perfect film, in eV", "rows": ["O 134 (Zn4) 1.99 -0.06 -0.02", "Ga 5 (4 O) 2.46 0.45 0.47", "Zn 38 (4 O, was 3 O) 2.52 0.23 -0.43", "Zn 47 (4 O) 2.58 0.41 0.09", "O 86 (GaZn3) 2.80 0.66 0.11", "Zn 29 (4 O) 3.13 -0.20 -0.02", "O 138 (GaZn3) 3.18 0.59 -0.06", "O 139 (GaZn3) 3.21 0.24 -0.10", "O 142 (Zn4) 3.24 0.14 -0.23", "O 143 (GaZn2) 3.35 -0.24 -0.08", "Zn 21 (4 O) 3.36 0.23 -0.04", "Zn 67 (4 O) 3.53 0.01 0.02", "Zn 36 (4 O) 3.66 0.10 -0.08", "O 78 (Zn4) 3.70 0.25 -0.15", "O 125 (Zn4) 3.70 -0.50 -0.67", "Zn 59 (4 O) 3.70 0.44 0.09", "O 77 (GaZn3) 3.81 0.75 0.21", "O 137 (GaZn2) 3.91 -0.23 -0.02"]}, "initial-state_shifts_in_r²SCAN_of_the_cell's_77_O_other_than_a_hydroxyl's": {"mean_change_from_the_perfect_film_of_the_10_within_4_Å_eV": -0.1, "greatest_eV": {"here": 0.75, "at_the_same_sites_in_the_perfect_film": 0.72}, "number_over_+0.8_eV": {"here": 0, "at_the_same_sites_in_the_perfect_film": 0}}, "rough_addition_to_the_shifts_beside_the_defect_if_it_were_alone,_with_no_background_or_free_carriers,_as_a_point_charge_in_the_film's_calculated_static_permittivity_eV": -0.25, "mean_seconds_for_one_hole_on_16_vCPUs,_with_the_last_two_starting_from_r²SCAN's_orbitals": {"the start in PBEsol": 192, "r²SCAN": 202, "LAK": 254, "HSE06": 1895}, "run_times": ["r²SCAN ground state, with core levels and field gradients, in VASP, 2 runs (150 to 151 atoms): 394 to 541 s each on 16 vCPUs (AMD EPYC).", "single points with a core hole in r²SCAN, then LAK, then HSE06, in VASP, 3 runs (151 atoms): 2,268 to 2,893 s each on 16 vCPUs (AMD EPYC, Intel Xeon).", "LAK ground state, with core levels and field gradients, in VASP (151 atoms): 433 s on 16 vCPUs (Intel Xeon).", "HSE06 ground state, with core levels and field gradients, in VASP (151 atoms): 2,673 s on 16 vCPUs (AMD EPYC)."]}